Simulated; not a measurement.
{"material": "amorphous SiO₂/largely crystalline HfO₂ with an oxide layer of 75% Lu and 25% Ga", "family": "dipole layers between amorphous silica and largely crystalline hafnia", "design": {"dopant": "Ga", "codopant": "Lu", "share": 75}, "added_cations_1e14_per_cm2": {"Ga": 1.81, "Lu": 5.44}, "method": "Learned potentials made this structure. NEP89 quenched the two films, and PET-MAD relaxed them, and then, with every mass set to 25 u, melted the middle of the stack at 5000 K, held it at 3200 K for 4.5 ps, cooled it to 1400 K in 9 ps and then to 100 K, and relaxed it. r²SCAN at 500 eV (PAW, Γ point, dipole correction) then relaxed it for up to 12 steps, towards 0.12 eV/Å. Atoms tagged 0 stayed where the potentials put them, and those tagged 2 moved as one body. The undoped stacks' and crystalline oxides' values were calculated beforehand in the DFT code, with the same PAW files. A threshold shift is the vacuum step of a blank, which is the same stack with a layer of HfO₂, less this stack's.", "check_against_measurements": "This method missed its check: for six elements, differences between mean shifts were 0.32 V off, where 0.25 was allowed and predicting no change gives 0.44. That supports a large change's direction, and not its size. The other quantities are unchecked. No measured shift was compared for Ga. No measured shift was compared for Lu.", "limits": "There is no silicon channel, gate metal or fixed charge, and the layer was put at the interface by hand. The potentials have no explicit long-range electrostatics. PET-MAD's energies favour large dipoles more than r²SCAN's do, so it probably exaggerates differences between layers. The slab's free faces can set its gap. The melt's height is fixed by an assumed volume for each oxide, which the added thickness mostly repeats.", "note": "This is one small glass. Its step scatters from glass to glass by 0.6 to 1.2 V, depending on the layer, so only the mean of many is a prediction. A state's shares are as the DFT code divides it among the atoms, and another division would give other shares.", "zero_of_the_shifts": "The blank only adds HfO₂ to HfO₂, which should shift nothing, yet its vacuum step lies 0.26 ± 0.05 V from that of the stack with no layer, for an unknown cause. So the zero of these shifts is unsure by about that much, and those from the blank were mostly more negative than the measured ones. This layer's mean shift is negative from the blank and positive from the stack with no layer, so the calculation doesn't show which way it moves a threshold.", "threshold_shift_of_all_cells_V": {"mean": -0.138, "standard_error": 0.07, "cells": 128, "mean_from_the_stack_with_no_layer": 0.127}, "r2SCAN": {"vacuum_step_hafnia_less_silica_eV": -2.136, "slab_gap_eV": 4.011, "highest_filled_state_shares": {"Si": 0.03, "O": 0.91, "Hf": 0.0, "Lu": 0.05, "Ga": 0.0}, "lowest_empty_state_shares": {"Si": 0.0, "O": 0.42, "Hf": 0.57, "Lu": 0.01, "Ga": 0.0}, "threshold_shift_V": 0.531, "largest_force_left_eV_per_angstrom": 0.085, "dopants": {"Ga": {"effective_coordination_number": 3.42, "oxygen_bond_angstrom": 1.82, "share_of_its_oxygens_on_Si": 0.71, "share_of_its_oxygens_on_Hf": 0.14}, "Lu": {"effective_coordination_number": 5.15, "oxygen_bond_angstrom": 2.217, "share_of_its_oxygens_on_Si": 0.5, "share_of_its_oxygens_on_Hf": 0.64}}, "Si_O_Si_bridges": 40, "oxygens_on_one_Si": 16, "O_O_bonds": 0}, "structure_from_the_learned_potentials": {"cell_angstrom": [10.5, 10.5, 29.0], "elements": "Si Si O O Si O O Si O Si Si Si O O O O Si Si O O O O Si O O O O O Si O Si O O O O O Si O Si O Si O O O O O O O O O Si O Si Si Si Si O Si O O O O O Si Si O O O O O O Si O Hf O Hf O O O O O O O O O Hf O Hf Hf O O O O O O Hf Hf O Hf Hf O O O O O O Hf Hf O Hf Hf Hf O O Hf O Hf O O Hf O Hf O O Hf Hf O Hf O O O O O O Hf O O O O Hf O Hf O O Lu O O Lu O O O O O Ga Lu Lu Lu O O O Ga O Lu O", "tags": "01100001000110100010110101011010010101101011100000010111000111101101010122212111112121121221121211112112222111212221222222221211222111221122111111111111111111111111", "positions_angstrom": [[4.136, 7.156, 6.329], [6.238, 3.023, 11.891], [6.425, 3.896, 13.246], [8.192, 3.64, 8.647], [0.783, 10.255, 5.981], [3.46, 0.611, 9.013], [5.888, 6.121, 8.548], [5.775, 8.12, 11.694], [10.328, 5.417, 7.926], [1.398, 2.364, 6.475], [1.23, 7.497, 5.9], [6.186, 7.29, 14.651], [5.626, 1.625, 12.313], [1.045, 3.868, 6.051], [2.989, 0.742, 11.791], [9.166, 0.664, 8.846], [3.33, 0.616, 7.406], [4.938, 7.411, 8.944], [4.758, 0.372, 14.438], [4.761, 0.127, 6.866], [1.524, 5.009, 12.52], [1.969, 7.502, 11.946], [5.347, 4.935, 7.526], [5.313, 9.604, 12.085], [4.253, 4.158, 8.435], [4.395, 7.219, 19.923], [7.31, 9.97, 7.082], [0.979, 6.225, 10.019], [5.825, 0.248, 13.141], [4.71, 5.647, 6.21], [8.647, 3.682, 10.192], [0.608, 2.029, 7.856], [0.932, 1.259, 5.346], [1.065, 0.783, 10.079], [3.703, 7.352, 7.888], [2.815, 2.82, 10.186], [5.804, 9.42, 7.15], [2.823, 3.568, 14.522], [1.939, 6.021, 11.296], [8.168, 1.87, 6.701], [10.446, 1.584, 9.265], [9.794, 10.191, 6.577], [9.766, 9.109, 18.164], [5.258, 3.756, 10.845], [0.098, 7.376, 13.894], [0.265, 6.257, 5.457], [1.03, 7.616, 7.53], [5.348, 8.243, 6.082], [2.071, 10.156, 6.999], [5.714, 8.797, 8.654], [7.937, 3.423, 7.074], [7.672, 2.829, 11.173], [8.584, 0.428, 7.324], [2.63, 1.194, 10.311], [3.886, 4.004, 10.021], [1.206, 8.278, 13.168], [6.418, 3.913, 6.897], [10.377, 4.962, 6.364], [2.784, 7.264, 5.472], [4.766, 7.491, 10.56], [7.289, 7.999, 11.143], [8.655, 5.189, 10.76], [10.045, 2.859, 10.194], [0.256, 6.779, 8.695], [1.828, 4.774, 14.103], [7.692, 7.483, 15.129], [2.973, 2.084, 6.776], [9.451, 7.613, 9.15], [0.846, 8.879, 5.13], [3.263, 5.368, 10.635], [8.918, 4.305, 6.119], [6.796, 4.31, 14.747], [3.51, 0.266, 23.806], [10.13, 7.264, 22.343], [5.996, 2.015, 22.042], [6.202, 3.536, 17.999], [5.994, 5.514, 22.05], [3.783, 6.489, 17.295], [9.972, 3.38, 20.066], [4.111, 3.996, 17.891], [8.664, 1.818, 15.296], [0.594, 9.763, 12.866], [0.745, 9.012, 22.05], [2.391, 0.643, 19.078], [0.743, 5.515, 22.056], [2.931, 7.848, 15.839], [1.668, 5.799, 19.187], [2.217, 2.015, 23.434], [1.016, 10.022, 17.377], [8.759, 3.763, 23.811], [8.72, 2.02, 21.847], [0.378, 1.83, 13.844], [10.047, 0.446, 20.306], [3.472, 2.022, 21.85], [7.73, 0.316, 19.136], [10.13, 3.764, 22.339], [0.859, 1.939, 19.622], [4.798, 3.75, 20.216], [0.461, 7.145, 18.516], [8.348, 2.143, 19.809], [5.995, 9.013, 22.047], [0.061, 1.345, 17.865], [7.256, 3.748, 19.835], [3.471, 9.012, 21.854], [3.508, 3.764, 23.809], [8.717, 5.513, 21.854], [2.216, 5.513, 23.439], [3.547, 9.157, 19.705], [6.016, 3.446, 15.893], [8.61, 9.136, 19.754], [2.216, 9.013, 23.438], [8.584, 0.684, 16.955], [8.759, 0.267, 23.801], [8.757, 7.264, 23.813], [7.465, 9.013, 23.435], [6.905, 10.246, 16.522], [10.133, 0.265, 22.334], [6.318, 3.763, 23.86], [3.468, 5.513, 21.853], [7.467, 2.015, 23.431], [3.507, 7.263, 23.807], [4.883, 0.265, 22.336], [6.32, 0.266, 23.86], [1.068, 3.763, 23.866], [3.494, 5.289, 19.412], [7.465, 5.513, 23.438], [7.285, 7.729, 19.326], [3.92, 2.023, 19.533], [1.07, 0.265, 23.861], [1.067, 7.266, 23.87], [6.317, 7.265, 23.863], [6.574, 5.465, 17.981], [4.682, 0.275, 20.29], [2.773, 10.034, 16.315], [4.879, 3.764, 22.335], [8.719, 9.01, 21.852], [9.823, 7.312, 20.208], [4.623, 9.25, 18.026], [0.745, 2.016, 22.047], [4.88, 7.262, 22.337], [7.959, 2.479, 17.78], [4.99, 0.068, 16.492], [0.399, 4.616, 14.921], [2.308, 3.276, 19.645], [4.045, 4.678, 15.901], [2.489, 8.775, 14.089], [9.477, 6.091, 17.687], [8.22, 5.739, 19.496], [1.787, 8.728, 18.922], [5.732, 7.304, 13.108], [8.387, 4.543, 14.895], [5.127, 8.124, 15.624], [7.357, 10.474, 13.504], [9.839, 3.104, 14.729], [5.733, 7.434, 17.842], [9.408, 0.179, 13.892], [9.532, 6.452, 15.458], [5.863, 5.687, 15.03], [10.115, 10.185, 15.864], [2.633, 6.064, 14.821], [8.331, 6.874, 10.304], [1.084, 7.817, 16.617], [2.262, 0.572, 13.659], [5.022, 1.619, 17.83]]}, "structure_after_r2SCAN": {"cell_angstrom": [10.5, 10.5, 29.0], "elements": "Si Si O O Si O O Si O Si Si Si O O O O Si Si O O O O Si O O O O O Si O Si O O O O O Si O Si O Si O O O O O O O O O Si O Si Si Si Si O Si O O O O O Si Si O O O O O O Si O Hf O Hf O O O O O O O O O Hf O Hf Hf O O O O O O Hf Hf O Hf Hf O O O O O O Hf Hf O Hf Hf Hf O O Hf O Hf O O Hf O Hf O O Hf Hf O Hf O O O O O O Hf O O O O Hf O Hf O O Lu O O Lu O O O O O Ga Lu Lu Lu O O O Ga O Lu O", "tags": "01100001000110100010110101011010010101101011100000010111000111101101010122212111112121121221121211112112222111212221222222221211222111221122111111111111111111111111", "positions_angstrom": [[4.136, 7.156, 6.329], [6.261, 2.912, 11.828], [6.401, 3.818, 13.163], [8.192, 3.64, 8.647], [0.783, 10.255, 5.981], [3.46, 0.611, 9.013], [5.888, 6.121, 8.548], [5.767, 8.02, 11.664], [10.328, 5.417, 7.926], [1.398, 2.364, 6.475], [1.23, 7.497, 5.9], [6.217, 7.117, 14.556], [5.696, 1.504, 12.273], [1.045, 3.868, 6.051], [3.038, 0.721, 11.75], [9.166, 0.664, 8.846], [3.33, 0.616, 7.406], [4.938, 7.411, 8.944], [4.759, 0.244, 14.372], [4.761, 0.127, 6.866], [1.488, 4.877, 12.391], [2.045, 7.399, 11.859], [5.347, 4.935, 7.526], [5.274, 9.48, 12.082], [4.253, 4.158, 8.435], [4.387, 6.87, 19.759], [7.31, 9.97, 7.082], [1.021, 6.149, 9.954], [5.84, 0.122, 13.092], [4.71, 5.647, 6.21], [8.67, 3.652, 10.18], [0.608, 2.029, 7.856], [0.932, 1.259, 5.346], [1.062, 0.75, 10.07], [3.703, 7.352, 7.888], [2.777, 2.805, 10.164], [5.804, 9.42, 7.15], [2.813, 3.335, 14.322], [1.968, 5.924, 11.223], [8.168, 1.87, 6.701], [10.455, 1.571, 9.256], [9.794, 10.191, 6.577], [9.768, 8.755, 17.954], [5.275, 3.612, 10.777], [0.075, 7.285, 13.686], [0.265, 6.257, 5.457], [1.03, 7.616, 7.53], [5.348, 8.243, 6.082], [2.071, 10.156, 6.999], [5.714, 8.797, 8.654], [7.937, 3.423, 7.074], [7.712, 2.755, 11.142], [8.584, 0.428, 7.324], [2.621, 1.182, 10.291], [3.899, 3.94, 10.002], [1.242, 8.172, 13.041], [6.418, 3.913, 6.897], [10.377, 4.962, 6.364], [2.784, 7.264, 5.472], [4.738, 7.444, 10.542], [7.276, 7.95, 11.098], [8.664, 5.147, 10.778], [10.076, 2.853, 10.18], [0.256, 6.779, 8.695], [1.839, 4.576, 13.942], [7.724, 7.319, 15.02], [2.973, 2.084, 6.776], [9.476, 7.613, 9.201], [0.846, 8.879, 5.13], [3.333, 5.305, 10.643], [8.918, 4.305, 6.119], [6.825, 4.152, 14.667], [3.486, -0.099, 23.608], [10.106, 6.898, 22.144], [5.972, 1.649, 21.844], [6.157, 3.202, 17.899], [5.969, 5.148, 21.851], [3.781, 6.178, 17.137], [9.964, 3.057, 19.905], [4.051, 3.648, 17.676], [8.679, 1.622, 15.126], [0.689, 9.67, 12.716], [0.72, 8.647, 21.852], [2.344, 0.299, 18.932], [0.718, 5.149, 21.857], [2.922, 7.585, 15.706], [1.658, 5.454, 18.987], [2.193, 1.649, 23.236], [0.982, 9.739, 17.227], [8.734, 3.397, 23.612], [8.695, 1.654, 21.648], [0.382, 1.698, 13.722], [10.047, 0.072, 20.117], [3.448, 1.656, 21.652], [7.735, -0.022, 18.95], [10.105, 3.398, 22.141], [0.85, 1.621, 19.482], [4.804, 3.379, 19.987], [0.457, 6.803, 18.319], [8.359, 1.796, 19.603], [5.97, 8.648, 21.849], [0.005, 1.051, 17.737], [7.261, 3.381, 19.699], [3.446, 8.646, 21.655], [3.484, 3.398, 23.61], [8.692, 5.148, 21.656], [2.192, 5.147, 23.241], [3.525, 8.792, 19.519], [6.046, 3.242, 15.771], [8.622, 8.8, 19.549], [2.191, 8.647, 23.239], [8.573, 0.436, 16.736], [8.734, -0.099, 23.602], [8.733, 6.898, 23.614], [7.441, 8.647, 23.237], [6.912, 9.976, 16.355], [10.109, -0.101, 22.135], [6.293, 3.397, 23.662], [3.443, 5.148, 21.654], [7.442, 1.649, 23.232], [3.483, 6.898, 23.609], [4.858, -0.101, 22.138], [6.295, -0.1, 23.662], [1.043, 3.397, 23.668], [3.478, 4.946, 19.19], [7.44, 5.147, 23.239], [7.299, 7.394, 19.155], [3.885, 1.654, 19.362], [1.046, -0.101, 23.662], [1.043, 6.9, 23.672], [6.292, 6.899, 23.664], [6.515, 5.13, 17.915], [4.652, -0.086, 20.108], [2.77, 9.742, 16.251], [4.855, 3.398, 22.137], [8.695, 8.644, 21.654], [9.836, 6.965, 20.017], [4.632, 8.912, 17.892], [0.721, 1.65, 21.849], [4.855, 6.896, 22.138], [7.923, 2.181, 17.61], [4.998, -0.258, 16.368], [0.431, 4.454, 14.796], [2.297, 2.945, 19.485], [4.064, 4.406, 15.728], [2.492, 8.606, 14.023], [9.456, 5.774, 17.506], [8.225, 5.389, 19.319], [1.785, 8.379, 18.697], [5.75, 7.121, 13.023], [8.42, 4.367, 14.78], [5.129, 7.936, 15.508], [7.362, 10.291, 13.441], [9.832, 2.956, 14.597], [5.744, 7.101, 17.687], [9.445, 0.008, 13.701], [9.601, 6.316, 15.294], [5.912, 5.529, 14.999], [10.134, 9.957, 15.672], [2.683, 5.841, 14.637], [8.347, 6.823, 10.306], [1.033, 7.465, 16.398], [2.291, 0.492, 13.593], [5.028, 1.293, 17.691]]}, "run_times": ["melt and quench of 2 cells with the learned potential PET-MAD, 64 runs (164 atoms): 2,304 to 6,166 s each on 4 vCPUs (AMD EPYC, Intel Xeon).", "r²SCAN relaxation, 128 runs (164 atoms): 111 to 1,505 s each on 16 vCPUs (AMD EPYC, Intel Xeon).", "HSE06 single point, 4 runs (164 atoms): 470 to 1,416 s each on 16 vCPUs (AMD EPYC, Intel Xeon)."]}